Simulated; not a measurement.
{"material": "amorphous SiO₂/largely crystalline HfO₂ with an oxide layer of 50% Dy and 50% Po", "family": "dipole layers between amorphous silica and largely crystalline hafnia", "design": {"dopant": "Dy", "codopant": "Po", "share": 50}, "added_cations_1e14_per_cm2": {"Dy": 3.63, "Po": 3.63}, "method": "Learned potentials made this structure. NEP89 quenched the two films, and PET-MAD relaxed them, and then, with every mass set to 25 u, melted the middle of the stack at 5000 K, held it at 3200 K for 4.5 ps, cooled it to 1400 K in 9 ps and then to 100 K, and relaxed it. r²SCAN in our DFT code at 500 eV (PAW, Γ point, dipole correction) then relaxed it for up to 12 steps, towards 0.12 eV/Å. Atoms tagged 0 stayed where the potentials put them, and those tagged 2 moved as one body. The undoped stacks' and crystalline oxides' values were calculated beforehand in our DFT code, with the same PAW files. A threshold shift is the vacuum step of a blank, which is the same stack with a layer of HfO₂, less this stack's. The learned potential is poor for open 4f shells, so it melted Y in place of Dy, and only the DFT relaxation tells the two apart. There Dy is trivalent, with its 4f electrons held in the core, so their levels are left out of the gap.", "check_against_measurements": "This method missed its check: for six elements, differences between mean shifts were 0.32 V off, where 0.25 was allowed and predicting no change gives 0.44. That supports a large change's direction, and not its size. The other quantities are unchecked. Measured with Dy alone, in other stacks: about −0.25 V from a 1 nm cap, of which an unknown share reached the interface (Van Elshocht et al., Journal of Vacuum Science and Technology B 27, 209, 2009). No measured shift was compared for Po.", "limits": "There is no silicon channel, gate metal or fixed charge, and the layer was put at the interface by hand. The potentials have no explicit long-range electrostatics. PET-MAD's energies favour large dipoles more than r²SCAN's do, so it probably exaggerates differences between layers. The slab's free faces can set its gap. The melt's height is fixed by an assumed volume for each oxide, which the added thickness mostly repeats.", "note": "This is one small glass. Its step scatters from glass to glass by 0.6 to 1.2 V, depending on the layer, so only the mean of many is a prediction. A state's shares are as our DFT code divides it among the atoms, and another division would give other shares.", "caution": "Some of these results are doubtful; see the notes after them.", "zero_of_the_shifts": "The blank only adds HfO₂ to HfO₂, which should shift nothing, yet its vacuum step lies 0.26 ± 0.05 V from that of the stack with no layer, for an unknown cause. So the zero of these shifts is unsure by about that much, and those from the blank were mostly more negative than the measured ones.", "threshold_shift_of_all_cells_V": {"mean": -0.681, "standard_error": 0.073, "cells": 126, "mean_from_the_stack_with_no_layer": -0.402}, "r2SCAN": {"vacuum_step_hafnia_less_silica_eV": -1.799, "slab_gap_eV": 3.506, "highest_filled_state_shares": {"O": 0.93, "Si": 0.02, "Hf": 0.02, "Po": 0.03, "Dy": 0.01}, "lowest_empty_state_shares": {"O": 0.5, "Si": 0.02, "Hf": 0.03, "Po": 0.44, "Dy": 0.01}, "threshold_shift_V": 0.337, "largest_force_left_eV_per_angstrom": 0.359, "dopants": {"Dy": {"effective_coordination_number": 5.51, "oxygen_bond_angstrom": 2.269, "share_of_its_oxygens_on_Si": 0.23, "share_of_its_oxygens_on_Hf": 0.68}, "Po": {"effective_coordination_number": 4.16, "oxygen_bond_angstrom": 2.118, "share_of_its_oxygens_on_Si": 0.44, "share_of_its_oxygens_on_Hf": 0.44}}, "Si_O_Si_bridges": 44, "oxygens_on_one_Si": 9, "O_O_bonds": 0}, "structure_from_the_learned_potentials": {"cell_angstrom": [10.5, 10.5, 30.0], "elements": "O Si O O O O O O O O O O O Si Si Si O O Si Si O O O O Si Si O Si Si O Si O Si O O O O Si O Si Si O O O Si O O O O O Si O O O O O O O Si O Si O Si O O Si Si Si Si O O O Hf O O Hf Hf O O O O O O O O O O O O Hf O O O Hf O Hf O O O O O O Hf O Hf O O Hf Hf Hf O O Hf O O O Hf Hf O O O O Hf O Hf Hf O Hf O Hf O Hf O O Hf Hf O O O Hf O O O Hf O O Po Dy O O Po O Po O O O O O O O Po O Dy Dy O Dy", "tags": "0110011100010000110011011111000110010011100000101001011000011110001100111112112222211121222111121121222111221121222211221121212211222112221112121111111111111111111111", "positions_angstrom": [[9.02, 7.674, 6.37], [8.956, 8.994, 12.206], [3.378, 7.456, 10.978], [6.569, 7.898, 8.98], [5.704, 0.952, 8.022], [0.941, 0.125, 15.365], [6.232, 0.338, 16.136], [2.869, 1.65, 9.996], [7.184, 9.766, 6.432], [5.627, 4.313, 5.804], [6.888, 3.154, 7.689], [2.049, 5.066, 10.572], [9.786, 10.264, 6.33], [10.114, 6.482, 6.708], [3.222, 9.884, 6.65], [6.782, 3.162, 6.061], [10.197, 10.05, 12.052], [4.585, 6.535, 13.152], [4.653, 4.762, 7.07], [9.652, 3.538, 6.345], [5.631, 6.202, 10.685], [1.902, 9.227, 13.248], [3.261, 10.345, 8.202], [5.879, 2.672, 10.075], [8.91, 7.011, 14.552], [2.185, 6.705, 10.23], [1.756, 9.849, 10.47], [2.114, 9.675, 14.838], [9.175, 4.836, 8.967], [6.327, 1.685, 5.57], [5.993, 0.391, 6.498], [6.902, 10.197, 10.245], [1.319, 10.152, 12.025], [0.166, 2.249, 6.203], [3.303, 5.57, 6.645], [4.536, 0.218, 11.497], [5.41, 5.811, 8.036], [2.508, 6.942, 7.062], [6.536, 1.337, 12.344], [5.846, 2.714, 11.706], [7.666, 8.912, 9.632], [2.224, 7.022, 8.655], [3.272, 8.268, 6.57], [9.987, 6.098, 8.3], [8.67, 9.215, 6.861], [1.891, 0.118, 6.029], [8.555, 8.245, 10.83], [4.352, 3.371, 7.906], [9.659, 1.944, 13.97], [10.084, 5.055, 5.898], [0.534, 0.724, 6.732], [9.859, 4.533, 10.422], [1.067, 7.062, 6.351], [2.073, 1.082, 12.364], [10.286, 6.636, 15.37], [8.748, 9.251, 8.482], [8.274, 3.358, 5.489], [9.363, 3.619, 7.928], [5.638, 2.512, 8.495], [4.25, 2.717, 12.104], [6.144, 10.176, 11.712], [5.652, 8.582, 11.892], [0.559, 5.311, 11.256], [4.597, 10.316, 5.93], [0.81, 0.624, 8.362], [6.348, 6.304, 9.236], [3.442, 1.42, 11.519], [4.819, 7.209, 11.715], [2.168, 0.381, 9.252], [7.698, 5.417, 9.231], [7.616, 9.773, 12.721], [0.709, 6.95, 10.967], [2.29, 9.226, 19.695], [7.728, 6.048, 20.441], [7.38, 8.672, 20.862], [2.014, 0.695, 24.078], [2.095, 2.566, 19.28], [10.33, 5.99, 20.609], [3.763, 7.094, 24.51], [3.763, 9.901, 24.451], [7.262, 9.903, 24.459], [7.265, 1.844, 24.509], [3.763, 4.651, 24.456], [6.035, 0.756, 19.633], [7.256, 3.278, 20.828], [0.198, 8.857, 20.816], [9.003, 4.698, 22.502], [2.224, 2.71, 15.31], [9.012, 7.419, 22.695], [9.012, 0.697, 24.081], [5.512, 9.946, 22.497], [1.758, 7.37, 19.164], [7.083, 5.206, 16.55], [5.618, 9.303, 20.034], [0.074, 2.998, 20.794], [2.014, 5.946, 24.083], [8.767, 1.384, 16.474], [0.275, 4.942, 12.804], [9.002, 9.947, 22.497], [6.68, 3.959, 12.293], [7.261, 4.654, 24.464], [5.512, 4.698, 22.502], [5.514, 0.696, 24.082], [8.145, 5.656, 13.924], [4.816, 9.389, 16.636], [3.794, 8.909, 20.9], [3.763, 1.842, 24.509], [0.264, 3.282, 22.983], [8.964, 4.357, 20.389], [1.923, 5.893, 20.511], [2.011, 4.693, 22.5], [5.549, 7.397, 19.351], [3.765, 8.532, 22.98], [2.014, 2.167, 22.691], [5.513, 7.419, 22.697], [2.011, 9.942, 22.496], [0.43, 2.039, 15.862], [5.619, 5.877, 20.591], [0.261, 9.901, 24.448], [0.264, 7.094, 24.509], [0.936, 2.176, 17.749], [6.817, 2.541, 17.956], [0.264, 8.531, 22.979], [9.17, 7.303, 18.31], [7.263, 3.287, 22.986], [9.117, 7.622, 20.224], [7.265, 7.095, 24.511], [3.764, 3.283, 22.982], [5.52, 4.654, 19.137], [7.407, 0.594, 17.981], [0.265, 1.842, 24.508], [9.012, 5.948, 24.086], [5.516, 2.169, 22.697], [3.742, 2.944, 20.719], [8.126, 3.615, 16.798], [5.514, 5.947, 24.087], [9.013, 2.171, 22.695], [0.262, 4.652, 24.454], [3.773, 9.586, 18.365], [5.458, 2.75, 19.623], [2.139, 8.2, 15.584], [2.013, 7.416, 22.693], [5.222, 7.549, 16.221], [7.263, 8.536, 22.983], [8.916, 0.191, 19.13], [1.611, 0.633, 19.867], [4.099, 2.527, 15.946], [7.024, 7.072, 17.627], [3.741, 6.156, 21.072], [7.764, 7.612, 15.463], [7.836, 0.967, 14.567], [2.045, 5.523, 16.254], [1.762, 6.444, 14.574], [9.978, 3.904, 16.02], [9.425, 7.921, 13.322], [7.426, 3.052, 14.737], [3.588, 10.26, 15.248], [4.581, 4.346, 15.427], [1.726, 4.566, 19.082], [3.828, 2.485, 18.114], [8.705, 3.834, 13.088], [9.108, 4.359, 18.433], [5.881, 5.956, 14.773], [0.274, 5.643, 17.548], [6.504, 9.269, 18.07], [10.056, 0.656, 20.741]]}, "structure_after_r2SCAN": {"cell_angstrom": [10.5, 10.5, 30.0], "elements": "O Si O O O O O O O O O O O Si Si Si O O Si Si O O O O Si Si O Si Si O Si O Si O O O O Si O Si Si O O O Si O O O O O Si O O O O O O O Si O Si O Si O O Si Si Si Si O O O Hf O O Hf Hf O O O O O O O O O O O O Hf O O O Hf O Hf O O O O O O Hf O Hf O O Hf Hf Hf O O Hf O O O Hf Hf O O O O Hf O Hf Hf O Hf O Hf O Hf O O Hf Hf O O O Hf O O O Hf O O Po Dy O O Po O Po O O O O O O O Po O Dy Dy O Dy", "tags": "0110011100010000110011011111000110010011100000101001011000011110001100111112112222211121222111121121222111221121222211221121212211222112221112121111111111111111111111", "positions_angstrom": [[9.02, 7.674, 6.37], [8.987, 8.917, 12.135], [3.363, 7.455, 10.929], [6.569, 7.898, 8.98], [5.704, 0.952, 8.022], [0.848, -0.238, 15.229], [6.053, 0.1, 15.878], [2.802, 1.662, 10.017], [7.184, 9.766, 6.432], [5.627, 4.313, 5.804], [6.888, 3.154, 7.689], [2.07, 5.028, 10.541], [9.786, 10.264, 6.33], [10.114, 6.482, 6.708], [3.222, 9.884, 6.65], [6.782, 3.162, 6.061], [10.203, 9.974, 11.921], [4.479, 6.446, 13.077], [4.653, 4.762, 7.07], [9.652, 3.538, 6.345], [5.636, 6.202, 10.685], [1.861, 8.995, 13.094], [3.261, 10.345, 8.202], [5.851, 2.67, 10.095], [9.004, 6.991, 14.511], [2.176, 6.67, 10.213], [1.79, 9.775, 10.398], [2.087, 9.403, 14.674], [9.175, 4.836, 8.967], [6.327, 1.685, 5.57], [5.993, 0.391, 6.498], [6.89, 10.171, 10.206], [1.32, 10.014, 11.938], [0.166, 2.249, 6.203], [3.303, 5.57, 6.645], [4.493, 0.166, 11.387], [5.41, 5.811, 8.036], [2.508, 6.942, 7.062], [6.461, 1.261, 12.32], [5.802, 2.722, 11.736], [7.671, 8.89, 9.608], [2.224, 7.022, 8.655], [3.272, 8.268, 6.57], [9.987, 6.098, 8.3], [8.67, 9.215, 6.861], [1.891, 0.118, 6.029], [8.528, 8.162, 10.786], [4.352, 3.371, 7.906], [9.516, 1.574, 13.717], [10.084, 5.055, 5.898], [0.534, 0.724, 6.732], [9.86, 4.51, 10.412], [1.067, 7.062, 6.351], [2.066, 0.927, 12.361], [10.402, 6.47, 15.235], [8.748, 9.251, 8.482], [8.274, 3.358, 5.489], [9.363, 3.619, 7.928], [5.638, 2.512, 8.495], [4.199, 2.627, 12.143], [6.081, 10.133, 11.628], [5.593, 8.566, 11.92], [0.576, 5.245, 11.226], [4.597, 10.316, 5.93], [0.81, 0.624, 8.362], [6.348, 6.304, 9.236], [3.403, 1.356, 11.509], [4.775, 7.183, 11.69], [2.168, 0.381, 9.252], [7.698, 5.417, 9.231], [7.637, 9.705, 12.625], [0.709, 6.888, 10.977], [2.189, 8.869, 19.37], [7.67, 5.648, 20.133], [7.271, 8.288, 20.548], [1.939, 0.281, 23.75], [1.945, 2.22, 18.97], [10.266, 5.621, 20.257], [3.688, 6.68, 24.181], [3.688, 9.487, 24.122], [7.187, 9.489, 24.13], [7.19, 1.43, 24.18], [3.689, 4.238, 24.127], [5.908, 0.406, 19.327], [7.204, 2.896, 20.492], [0.119, 8.481, 20.501], [8.929, 4.284, 22.174], [2.064, 2.399, 15.04], [8.938, 7.005, 22.366], [8.938, 0.283, 23.752], [5.437, 9.532, 22.168], [1.682, 6.977, 18.883], [7.002, 4.95, 16.305], [5.505, 8.938, 19.717], [0.0, 2.598, 20.457], [1.939, 5.532, 23.754], [8.684, 1.142, 16.276], [0.367, 4.808, 12.776], [8.928, 9.533, 22.168], [6.56, 3.937, 12.435], [7.186, 4.24, 24.135], [5.438, 4.284, 22.173], [5.44, 0.282, 23.753], [8.178, 5.683, 13.879], [4.726, 9.023, 16.297], [3.691, 8.547, 20.569], [3.688, 1.428, 24.18], [0.189, 2.868, 22.654], [8.911, 3.983, 20.048], [1.895, 5.518, 20.312], [1.936, 4.28, 22.171], [5.5, 7.041, 19.014], [3.69, 8.118, 22.651], [1.939, 1.753, 22.362], [5.439, 7.005, 22.368], [1.936, 9.528, 22.167], [0.281, 1.659, 15.558], [5.569, 5.534, 20.266], [0.186, 9.487, 24.119], [0.19, 6.68, 24.18], [0.74, 1.983, 17.432], [6.702, 2.258, 17.69], [0.189, 8.117, 22.65], [9.128, 7.042, 18.082], [7.189, 2.873, 22.657], [9.009, 7.26, 19.982], [7.19, 6.681, 24.182], [3.689, 2.869, 22.654], [5.363, 4.278, 18.872], [7.275, 0.292, 17.682], [0.19, 1.428, 24.179], [8.937, 5.534, 23.757], [5.441, 1.755, 22.368], [3.613, 2.538, 20.426], [8.001, 3.351, 16.597], [5.44, 5.533, 23.758], [8.939, 1.757, 22.366], [0.188, 4.238, 24.125], [3.642, 9.186, 18.027], [5.334, 2.384, 19.364], [2.284, 7.948, 15.438], [1.939, 7.002, 22.364], [5.32, 7.257, 15.762], [7.188, 8.122, 22.654], [8.759, -0.159, 18.853], [1.473, 0.26, 19.49], [3.93, 2.234, 15.669], [7.005, 6.874, 17.251], [3.704, 5.835, 20.821], [8.068, 7.752, 15.522], [7.655, 0.775, 14.342], [2.012, 5.215, 16.184], [1.863, 6.151, 14.515], [9.717, 3.632, 15.305], [9.492, 7.876, 13.249], [7.248, 2.824, 14.657], [3.515, 10.107, 15.01], [4.358, 4.069, 15.151], [1.693, 4.232, 18.874], [3.685, 2.139, 17.797], [8.908, 3.75, 13.331], [9.195, 4.071, 18.072], [5.855, 5.378, 14.359], [0.341, 5.614, 17.537], [6.336, 8.98, 17.746], [9.954, 0.264, 20.437]]}, "notes_on_the_results": {"known_limit": "Where our DFT code holds a lanthanide's 4f shell in the core, it uses pslibrary's PAW files with an added f projector. That projector was set by agreement with VASP, so a repeat in VASP isn't wholly independent. "}, "run_times": ["melt and quench of 2 cells with the learned potential PET-MAD, 64 runs (166 atoms): 2,064 to 7,037 s each on 4 vCPUs (AMD EPYC, Intel Xeon).", "r²SCAN relaxation in our DFT code, 128 runs (166 atoms): 518 to 2,985 s each on 16 vCPUs (AMD EPYC, Intel Xeon).", "HSE06 single point in our DFT code, 4 runs (166 atoms): 875 to 1,582 s each on 16 vCPUs (AMD EPYC, Intel Xeon)."]}